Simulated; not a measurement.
{"title": "On bare amorphous HfO₂, WF₆ converts the oxide: one Hf atom leaves with F ligands, and the rest of the reagent stays", "sort": "conversion", "process": "A model of a step in thermal atomic layer etching. Materials and reagents are varied systematically, so this pair needn't be a known or workable etch.", "surface": "bare amorphous HfO₂. The reacting atom is one of the top Hf atoms, chosen for its low coordination. It starts with 5 O as neighbours.", "notation": "Each energy is that of its equation's right side less the left, so it's negative where energy is released. What isn't in square brackets is a gas.", "series": [{"series": "On oxides, WF₆ converts the oxide: a metal atom leaves with F ligands, and the rest of the reagent stays", "what_changes": "the surface", "here": "bare amorphous HfO₂"}, {"series": "On bare amorphous HfO₂, a reagent converts the oxide: one Hf atom leaves with F ligands, and the rest of the reagent stays", "what_changes": "the reagent", "here": "WF₆"}], "method": {"slab": "The slab was cut from a glass that the learned potential PET-MAD-S 1.6 quenched from the melt, and that r²SCAN+rVV10 relaxed to zero stress. Its lower part is held, and carries three split water molecules. That potential placed the water, and annealed the slab, and r²SCAN+rVV10 then chose among several forms. For this record DFT relaxed all but the 49 held atoms of the slab's 93 (Hf₂₈H₆O₅₉), in a periodic cell of 11.05 by 10.82 Å at 92° (1.19 nm²) that is 30 Å high.", "dft": "Plane-wave PAW DFT in our DFT code, with a cutoff of 570 eV (around which the plane waves fade out), the Γ point alone, Gaussian smearing of 0.02 eV and a dipole correction. Each gas is one molecule in a box, at the same cutoff. Structures were converged on r²SCAN+rVV10's own forces, to 0.03 eV/Å unless a doubt says otherwise, by our optimiser, in which a learned potential only chooses the next point. Each energy is then a single point with a search for lower electronic states, magnetic ones included. The values in HSE06-D3(BJ), rev-vdW-DF2, RPBE and ωB97M-V are such single points on r²SCAN+rVV10's structures, and not those methods' own minima or saddles. RPBE has no dispersion term, so can put a state that dispersion binds, as it does a large adsorbed molecule, far too high.", "search": "Each changed surface was searched with the potential PET-MAD-S 1.6, learned from r²SCAN without spin, with D3(BJ) added, in 624 relaxations from random starts, short hot dynamics, ligands placed anew and hops of anions. Only forms in which every ligand is whole and bonded to some metal atom or the new centre, and no other metal atom has moved by over 1.6 Å, were counted. Those counts include a deeper search, from new starts and with more moves of anions, for the surface with 1 W in place of its Hf atom, and 2 F adsorbed. Molecules' shapes and spins were searched with the learned potential OrbMol-v2. DFT relaxed the lowest one or few of each, and its own lowest is given. A lower form may exist."}, "known_errors": ["This sort of step hasn't been checked against measurements on surfaces.", "A search with twice the effort and another seed led DFT to a form of one of the changed surfaces over 0.1 eV lower in 11 of 46 repeated cases (by up to 1.33 eV). Those repeats were made without any deeper search. On halides, slabs with 1.5 to 2.1 times the atoms changed 12 cases' energies by 0.076 eV on average (2.1% of their mean size), and by at most 0.22. VASP, on the same structures and where it found the same total moments, changed 26 cases' energies by 0.035 eV on average (1.3% of their mean size), and by at most 0.18. A finer k-mesh changed 24 cases' energies by 0.007 eV on average (0.2% of their mean size), and by at most 0.08.", "With two or more ligands on the atom, one search alone can miss a far lower form. ", "Molecules and crystals passed our check of the changes between like cases, against measured or tabulated enthalpies, which include the vibrations that these energies lack. r²SCAN+rVV10's mean errors, with their shares of the enthalpies' mean size, were 0.17 eV (5%) for 19 sublimations of halides, 0.10 eV (9%) for 13 gaseous dimers and adducts, 0.31 eV (33%) for 9 gas reactions that each exchange two to four F for Cl (half of it from InF₃ alone) and 0.33 eV (35%) for 4 reactions that form gaseous acetylacetonates. In the first two groups its values mostly lie above the enthalpies. On r²SCAN+rVV10's structures the four shares were 4, 8, 50 and 52% in HSE06-D3(BJ); 11, 10, 39 and 46% in rev-vdW-DF2; 43, 42, 41 and 53% in RPBE; 4, 5, 35 and 24% in ωB97M-V.", "Energies are electronic ones, extrapolated to no smearing, with no zero-point, thermal or entropy terms and no spin–orbit coupling. They hold for this slab and coverage, and the slab's size wasn't varied for this case.", "These are differences between minima. No barrier was calculated, nor any decomposition of the ligands, and each gas is the one written molecule, though some would condense or form larger ones.", "A conversion counts from the free reagent and the bare surface, so it includes the binding of all that stays. The merely adsorbed reagent may lie far lower, so a negative value doesn't show that the oxide is etched."], "doubts": ["This is one patch of 1.2 nm² of one glass, whose sites differ from each other and from other patches'."], "values": [{"quantity": "energy of the conversion", "definition": "[the starting surface] + WF₆ → [the surface with 1 W in place of its Hf atom, and 2 F adsorbed] + HfF₄", "eV": {"r²SCAN+rVV10": -2.63, "HSE06-D3(BJ)": -3.08, "rev-vdW-DF2": -2.58, "RPBE": -2.69, "ωB97M-V": -2.74}, "agreement": "The 4 methods with dispersion agree on the sign, and span 0.50 eV, or 19% of r²SCAN+rVV10's value. RPBE, without dispersion, has the same sign as r²SCAN+rVV10."}], "notes": ["In the converted surface, 2 of the surface's own O have changed site. That state's energy includes this, on which the methods can differ much."], "states": {"about": "All of these are r²SCAN+rVV10's, unless a key names another method. An atom's number is its place in the cell, and a bonded neighbour is any atom within about 1.3 times the sum of the covalent radii. A slab's gap and edges are those of the whole thin slab at its k-points, surface states and underside included, so they aren't the material's own. Where a molecule has no bound empty level, its LUMO is a state of its box. The dipole is the whole cell's, and is positive where its positive end is on top. Numbers differ from state to state. Positions are those of the reacting atom, its ligands and their bonded neighbours, or of the atoms around a vacancy, with the vacuum along +z.", "each": [{"state": "the starting surface", "formula": "Hf₂₈H₆O₅₉", "bonded_neighbours_Å": {"Hf84": "O68 2.01, O83 2.01, O54 2.02, O81 2.06, O78 2.22"}, "bonds_that_tie_it_to_the_surface_Å": {"Hf84": [2.01, 2.01, 2.02, 2.06, 2.22]}, "bader_charges_e": {"Hf84": 2.67}, "gap_eV": {"r²SCAN+rVV10": 4.29, "HSE06-D3(BJ)": 5.35}, "band_edges_from_the_vacuum_eV": {"r²SCAN+rVV10": {"highest_filled": -7.09, "lowest_empty": -2.8}, "HSE06-D3(BJ)": {"highest_filled": -7.79, "lowest_empty": -2.43}}, "dipole_e_Å": -0.37, "positions_Å": "O54 0.50 6.81 13.90; O68 3.05 8.14 14.26; O78 0.85 4.96 15.83; O81 3.36 5.31 15.56; O83 0.99 8.44 15.93; Hf84 1.97 6.80 15.29"}, {"state": "WF₆", "formula": "WF₆", "bonded_neighbours_Å": {"W1": "F2 1.84, F3 1.84, F7 1.84, F5 1.84, F4 1.84, F6 1.84"}, "bader_charges_e": {"W1": 3.51, "F7": -0.58}}, {"state": "the surface with 1 W in place of its Hf atom, and 2 F adsorbed", "formula": "Hf₂₇WH₆O₅₉F₂", "other_starts_relaxed_by_dft_lie_higher_by_eV": [0.05, 0.51, 0.51, 0.67, 0.69], "bonded_neighbours_Å": {"W93": "O82 1.70, O83 1.77, O81 1.80, O68 1.88"}, "bonds_that_tie_it_to_the_surface_Å": {"W93": [1.77, 1.8, 1.88]}, "ligands'_bonds_to_metal_atoms_Å": ["F: F94–Hf64 2.19, F94–Hf74 2.10", "F: F95–Hf64 2.14, F95–Hf69 2.20"], "bader_charges_e": {"W93": 2.92, "F94": -0.77, "F95": -0.77, "sum over the ligands": -1.54}, "gap_eV": {"r²SCAN+rVV10": 4.31, "HSE06-D3(BJ)": 5.39}, "band_edges_from_the_vacuum_eV": {"r²SCAN+rVV10": {"highest_filled": -7.55, "lowest_empty": -3.24}, "HSE06-D3(BJ)": {"highest_filled": -8.28, "lowest_empty": -2.88}}, "dipole_e_Å": -0.62, "positions_Å": "Hf64 2.24 10.24 14.73; O68 3.24 8.25 14.39; Hf69 -0.85 8.51 14.70; Hf74 4.82 11.83 16.33; O81 3.85 5.56 15.77; O82 3.39 7.92 17.28; O83 5.78 7.72 15.83; W93 4.04 7.34 15.82; F94 3.13 10.64 16.69; F95 0.97 8.94 15.86"}, {"state": "HfF₄", "formula": "HfF₄", "bonded_neighbours_Å": {"Hf1": "F5 1.89, F2 1.89, F4 1.89, F3 1.89"}, "bader_charges_e": {"Hf1": 2.78, "F2": -0.69, "F3": -0.69, "F4": -0.69, "F5": -0.69}, "homo_lumo_gap_eV": {"r²SCAN+rVV10": 9.38, "HSE06-D3(BJ)": 10.48}, "positions_Å": "Hf1 7.72 7.95 7.55; F2 6.52 6.53 7.22; F3 7.17 9.48 6.59; F4 7.73 8.34 9.40; F5 9.46 7.45 7.01"}]}, "run_times": ["r²SCAN+rVV10 relaxation in our DFT code, with the learned potential PET-MAD choosing the steps, 7 runs (93 to 95 atoms): 36 to 119 s each on 16 vCPUs (AMD EPYC, Intel Xeon).", "r²SCAN+rVV10 single point in our DFT code, with a search for lower electronic states, 7 runs (93 to 95 atoms): 97 to 191 s each on 16 vCPUs (AMD EPYC, Intel Xeon 6975P-C).", "search for low forms with the learned potential PET-MAD and D3(BJ), 4 runs (95 to 96 atoms): 1,442 to 3,860 s each on 16 vCPUs (AMD EPYC, Intel Xeon).", "search for low forms with the learned potential PET-MAD and D3(BJ) (93 atoms): 1,671 s on 32 vCPUs (AMD EPYC).", "rev-vdW-DF2 single point in our DFT code, with a search for lower electronic states, 2 runs (93 to 95 atoms): 45 to 57 s each on 16 vCPUs (AMD EPYC, AMD EPYC 9R45).", "RPBE single point in our DFT code, with a search for lower electronic states, 2 runs (93 to 95 atoms): 38 to 90 s each on 16 vCPUs (AMD EPYC, AMD EPYC 9755).", "HSE06-D3(BJ) single point in our DFT code, with a search for lower electronic states (93 atoms): 17 s on one H200.", "ωB97M-V single point in our DFT code, with a search for lower electronic states (93 atoms): 49 s on one H200.", "search for a molecule's low forms with the learned potential OrbMol-v2, 2 runs (5 to 7 atoms): 16 to 25 s each on 8 vCPUs (AMD EPYC, Intel Xeon).", "r²SCAN+rVV10 relaxation of a molecule in our DFT code, with the learned potential OrbMol-v2 choosing the steps, 2 runs (5 to 7 atoms): 17 to 21 s each on 16 vCPUs (AMD EPYC).", "r²SCAN+rVV10 single point of a molecule in our DFT code, with a search for lower electronic states, 2 runs (5 to 7 atoms): 41 to 57 s each on 8 vCPUs (AMD EPYC).", "rev-vdW-DF2 single point of a molecule in our DFT code, with a search for lower electronic states, 2 runs (5 to 7 atoms): 22 to 24 s each on 8 vCPUs (AMD EPYC).", "RPBE single point of a molecule in our DFT code, with a search for lower electronic states, 2 runs (5 to 7 atoms): 11 to 15 s each on 8 vCPUs (AMD EPYC).", "HSE06-D3(BJ) single point of a molecule in our DFT code, with a search for lower electronic states, 2 runs (5 to 7 atoms): 8 to 11 s each on one H200.", "ωB97M-V single point of a molecule in our DFT code, with a search for lower electronic states (7 atoms): 12 s on one H200.", "HSE06-D3(BJ) single point in our DFT code, with a search for lower electronic states (95 atoms): 683 s on 16 vCPUs (AMD EPYC).", "ωB97M-V single point in our DFT code, with a search for lower electronic states (95 atoms): 2,528 s on 16 vCPUs (AMD EPYC).", "ωB97M-V single point of a molecule in our DFT code, with a search for lower electronic states (5 atoms): 17 s on one H100."]}